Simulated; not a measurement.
{"material": "amorphous Hf₉₁Ti₉ oxide", "family": "amorphous high-κ oxides", "design": {"base": "Hf", "second": "Ti", "second_percent": 9, "third": null, "third_percent": 0, "fourth": null, "fourth_percent": 0, "nitrogen": 0}, "nominal_atomic_percent": {"Hf": 30.33, "O": 66.67, "Ti": 3.0}, "method": "One cell of this glass, which learned potentials quenched from the melt and DFT then relaxed. One cell's values scatter about the glass's. Springs kept the hot anions from pairing. So fast a quench leaves more disorder than a real glass has, and the composition may really crystallise or unmix. VASP then calculated the cells in r²SCAN+rVV10 at one k-point, without spin. A cell counts as relaxed if no force is over 0.15 eV/Å. A learned potential proposes how the ions follow a strain or a field, and directions in which it slides are pinned. That can leave one cell's modulus a fifth too high. The moduli are Voigt's averages, an upper bound. Neighbours are counted within 1.32 times the cation's usual distance to its three nearest anions, and their means are over the cations. The mean bond length averages each kind of bond's median. The formation energy is from the elements' crystals and molecules, whose runs had their own cutoff and k-meshes, with no correction. The electrons' responses are plain r²SCAN's. The spectrum is of independent electrons on a finer mesh, with the empty bands raised by HSE06's shift. Tauc's line is fitted where α is 30,000 to 200,000 per cm, and no gap is given where it ends well below the cells' lowest transitions. The index is at 633 nm, from ε∞ in a finite field, with that spectrum's dispersion.", "check_against_measurements": {"summary": "Against measurements on dense films and bulk glasses of oxides and oxynitrides, this method's mean error, and its root-mean-square error in a change, were: density 1% low and 5% (45 cases); Young's modulus 18% low and 21% (29 cases); index 1% high and 3% (34 cases); dielectric constant κ 3% low and 37% (76 cases); Tauc gap 13% low and 23% (31 cases, and 1 with no value). Over amorphous materials of all sorts, they were 1% high and 2% for 50 bond lengths, and 1% high and 13% for 53 coordination numbers. No formation energy or thermal conductivity was compared.", "properties": {"density": {"bar": "met", "least_change_taken_as_resolved": "12%"}, "Young's modulus": {"bar": "missed, with an error in a change of 21% (23% among films), against a bar of 11% and 64% for predicting no change", "least_change_taken_as_resolved": "26%"}, "refractive index": {"bar": "missed, with an error in a change of 4.1% among films, against a bar of 3.5% and 19% for predicting no change", "least_change_taken_as_resolved": "7%"}, "dielectric constant κ": {"bar": "missed, with an error in a change of 37% (45% among films), against a bar of 15% and 90% for predicting no change", "least_change_taken_as_resolved": "57%"}, "Tauc gap": {"bar": "missed, with an error in a change of 23%, against a bar of 9% and 39% for predicting no change", "least_change_taken_as_resolved": "26%"}, "mean bond length": {"bar": "missed, with an error in a change of 2.7% among films, against a bar of 2% and 22% for predicting no change", "least_change_taken_as_resolved": "4%"}, "mean coordination number": {"bar": "missed, with an error in a change of 13% (15% among films), against a bar of 10% and 69% for predicting no change", "least_change_taken_as_resolved": "17%"}}}, "atoms_in_the_cell": {"Hf": 30, "O": 66, "Ti": 3}, "density_g_per_cm3": 9.144, "youngs_modulus_gpa": 152.956, "mean_coordination": 6.545, "mean_bond_length_angstrom": 2.107, "formation_energy_ev_per_atom": -3.693, "bulk_modulus_gpa": 133.411, "shear_modulus_gpa": 58.428, "failures": [], "structure_from_the_learned_potential": {"cubic_cell_side_angstrom": 10.631, "positions_angstrom": {"Hf": [[4.011, 3.669, 4.458], [10.491, 10.169, 0.298], [8.316, 3.811, 7.95], [8.452, 3.546, 3.666], [9.025, 2.299, 0.432], [5.778, 9.347, 3.81], [1.281, 6.28, 5.156], [8.597, 0.208, 3.04], [4.482, 6.788, 6.212], [5.073, 3.494, 9.343], [8.321, 5.463, 0.605], [0.725, 4.849, 2.232], [2.356, 8.755, 7.894], [6.31, 8.994, 7.395], [7.933, 6.588, 5.911], [6.441, 6.118, 3.21], [2.355, 4.859, 7.931], [7.37, 8.729, 0.476], [10.067, 9.138, 6.086], [5.835, 2.866, 1.868], [6.883, 0.876, 9.152], [10.476, 1.267, 8.125], [2.858, 0.692, 5.508], [2.006, 9.104, 3.536], [2.946, 1.06, 9.131], [2.342, 1.567, 2.159], [6.532, 1.934, 5.801], [0.384, 2.886, 5.418], [10.108, 6.809, 8.897], [9.324, 7.577, 3.113]], "O": [[9.997, 0.95, 1.757], [8.604, 1.946, 8.863], [2.282, 5.106, 3.708], [9.155, 4.225, 9.867], [6.606, 0.348, 7.173], [9.981, 6.244, 1.556], [7.963, 3.477, 5.847], [4.588, 3.608, 0.55], [5.382, 8.605, 5.668], [8.394, 7.143, 9.967], [2.206, 6.056, 1.285], [3.103, 8.209, 2.043], [4.43, 7.991, 7.929], [10.118, 3.063, 7.262], [9.78, 9.516, 4.121], [1.624, 0.454, 3.735], [0.092, 1.522, 10.138], [9.145, 9.111, 1.714], [7.002, 4.555, 1.909], [6.985, 0.36, 4.495], [1.34, 1.459, 6.681], [2.412, 6.813, 6.929], [6.072, 5.931, 5.204], [1.01, 5.605, 9.135], [0.292, 8.137, 7.694], [0.812, 7.361, 3.37], [6.423, 6.781, 7.486], [4.651, 5.044, 2.96], [3.392, 10.487, 7.422], [7.509, 7.969, 4.17], [5.13, 7.573, 3.006], [9.526, 1.917, 4.331], [3.866, 4.782, 6.136], [3.868, 10.057, 4.091], [10.503, 4.395, 4.083], [8.177, 8.442, 6.765], [1.18, 4.622, 6.303], [1.45, 3.168, 1.623], [8.958, 5.721, 7.482], [8.325, 5.621, 3.982], [2.74, 8.239, 9.805], [1.581, 9.326, 5.725], [5.731, 7.421, 0.055], [3.099, 7.281, 4.567], [0.179, 8.169, 10.362], [4.517, 1.953, 5.681], [6.439, 9.505, 9.362], [9.452, 0.091, 7.012], [4.902, 1.354, 9.324], [1.239, 9.546, 1.609], [2.809, 0.821, 0.424], [6.627, 4.973, 9.553], [6.444, 2.871, 7.811], [7.62, 7.083, 1.802], [6.2, 3.19, 4.044], [6.863, 2.349, 0.039], [2.969, 3.029, 8.665], [4.131, 2.177, 2.795], [9.45, 3.83, 1.746], [1.244, 10.377, 8.89], [6.752, 9.918, 2.07], [7.755, 2.002, 2.317], [2.278, 2.621, 4.623], [8.453, 10.541, 10.369], [4.167, 5.358, 8.825], [9.964, 7.102, 5.325]], "Ti": [[5.59, 6.52, 9.204], [3.415, 6.486, 2.775], [1.848, 7.854, 0.631]]}}, "structure_relaxed_by_dft": {"cubic_cell_side_angstrom": 10.598, "positions_angstrom": {"Hf": [[3.974, 3.654, 4.425], [10.485, 10.146, 0.294], [8.301, 3.81, 7.921], [8.417, 3.548, 3.633], [9.013, 2.299, 0.426], [5.762, 9.323, 3.791], [1.265, 6.229, 5.149], [8.6, 0.22, 3.044], [4.471, 6.752, 6.199], [5.065, 3.483, 9.316], [8.254, 5.444, 0.587], [0.716, 4.848, 2.213], [2.34, 8.717, 7.861], [6.277, 8.974, 7.362], [7.907, 6.55, 5.888], [6.407, 6.102, 3.191], [2.356, 4.835, 7.916], [7.35, 8.713, 0.478], [10.022, 9.085, 6.075], [5.806, 2.834, 1.857], [6.87, 0.877, 9.125], [10.437, 1.256, 8.097], [2.867, 0.694, 5.499], [1.97, 9.065, 3.566], [2.939, 1.054, 9.098], [2.28, 1.536, 2.151], [6.52, 1.94, 5.782], [0.375, 2.865, 5.399], [10.081, 6.78, 8.905], [9.297, 7.549, 3.09]], "O": [[10.015, 0.969, 1.763], [8.582, 1.952, 8.84], [2.278, 5.079, 3.692], [9.143, 4.218, 9.837], [6.587, 0.357, 7.146], [9.943, 6.234, 1.517], [7.949, 3.51, 5.82], [4.566, 3.62, 0.553], [5.364, 8.559, 5.636], [8.348, 7.145, 9.935], [2.211, 6.039, 1.278], [3.078, 8.193, 2.054], [4.416, 7.975, 7.902], [10.083, 3.056, 7.241], [9.794, 9.466, 4.097], [1.6, 0.448, 3.769], [0.114, 1.544, 10.105], [9.12, 9.094, 1.705], [6.97, 4.53, 1.906], [6.968, 0.361, 4.482], [1.341, 1.457, 6.673], [2.401, 6.771, 6.922], [6.049, 5.901, 5.179], [1.018, 5.575, 9.132], [0.285, 8.085, 7.673], [0.811, 7.294, 3.345], [6.396, 6.76, 7.452], [4.634, 5.019, 2.95], [3.389, 10.446, 7.395], [7.48, 7.955, 4.146], [5.098, 7.559, 2.978], [9.468, 1.899, 4.31], [3.843, 4.755, 6.109], [3.844, 10.014, 4.093], [10.474, 4.381, 4.071], [8.14, 8.411, 6.732], [1.188, 4.578, 6.287], [1.453, 3.172, 1.605], [8.935, 5.718, 7.476], [8.298, 5.616, 3.945], [2.743, 8.234, 9.786], [1.57, 9.266, 5.733], [5.697, 7.406, 0.08], [3.08, 7.245, 4.562], [0.182, 8.15, 10.338], [4.512, 1.954, 5.656], [6.448, 9.472, 9.323], [9.413, 0.096, 6.966], [4.887, 1.343, 9.298], [1.234, 9.528, 1.632], [2.794, 0.796, 0.425], [6.624, 4.968, 9.544], [6.43, 2.87, 7.778], [7.591, 7.063, 1.791], [6.201, 3.169, 4.013], [6.826, 2.357, 0.029], [2.972, 3.015, 8.64], [4.088, 2.157, 2.772], [9.416, 3.834, 1.742], [1.219, 10.332, 8.859], [6.729, 9.898, 2.058], [7.743, 1.983, 2.279], [2.257, 2.608, 4.606], [8.451, 10.534, 10.342], [4.168, 5.344, 8.776], [9.924, 7.067, 5.301]], "Ti": [[5.578, 6.513, 9.184], [3.402, 6.469, 2.77], [1.848, 7.832, 0.637]]}}, "run_times": ["melt and quench on the learned potential PET-MAD-S 1.6 (with VASP's single points, to correct its pressure), 6 runs (99 atoms): 3,977 to 16,218 s each on 4 vCPUs (AMD EPYC, Intel Xeon).", "r²SCAN+rVV10 relaxation in VASP, 6 runs (99 atoms): 552 to 1,686 s each on 16 vCPUs (AMD EPYC).", "r²SCAN response to a field in VASP, 4 runs (99 atoms): 1,567 to 1,959 s each on 16 vCPUs (AMD EPYC, Intel Xeon).", "r²SCAN+rVV10 force constants in VASP, 4 runs (99 atoms): 880 to 2,991 s each on 16 vCPUs (AMD EPYC).", "r²SCAN+rVV10 elastic constants in VASP, 6 runs (99 atoms): 1,324 to 3,676 s each on 16 vCPUs (AMD EPYC).", "HSE06 levels in VASP, 4 runs (99 atoms): 252 to 364 s each on 16 vCPUs (AMD EPYC).", "r²SCAN optical spectrum in VASP, 4 runs (99 atoms): 450 to 856 s each on 16 vCPUs (AMD EPYC, Intel Xeon)."]}